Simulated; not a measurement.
{"subject": "Segregation of Cl in place of Si to the (101) twin boundary of NiSi (MnP type)", "series": ["Guests in place of Si at the (101) twin boundary of NiSi (MnP type), in which the guest changes", "Cl in place of Si at the grain boundaries of NiSi (MnP type), in which the boundary changes"], "method": "Plane-wave PAW r²SCAN, at a cutoff of 480 eV, with no spin–orbit coupling, zero-point energy or entropy. The periodic cell has 224 sites and one guest for every 1.01 nm² of the boundary, 10.1 Å from its images. Its size is fixed, and its second boundary, whose atoms are held, is 13.3 Å away. The learned potential PET-MAD proposed forms at the boundary from 50 starts. r²SCAN relaxed 8 of those forms, mostly the likeliest to be lowest. The perfect crystal, in a cell of 96 sites, was searched likewise. Throughout, the perfect crystal included, the guest replaces one Si atom. It may prefer another sort of site, which isn't compared here. The boundary has more symmetry than the whole cell, so some of the forms that were relaxed may be near copies. Only the lowest of any that match is listed. A guest beside a vacancy wasn't tried, and a large one may lie lower there. Relaxations ran to 0.015 eV/Å, looser than the program's default, on 4 k-points with a Gaussian smearing of 0.25 eV. Each energy is a single point on 21 k-points, at a smearing of 0.15 eV, with a search for lower electronic states, extrapolated to no smearing. In those the program solves a few k-points and interpolates to the rest, which isn't its default, and the search's trials take a coarser mesh. The other cells' meshes are about as dense. The other methods are such single points on r²SCAN's lowest structures, scaled to their own volume of NiSi: PBEsol (390 eV, lengths × 0.9978) and RPBE (390 eV, lengths × 1.0162). Neighbours are an element's atoms up to 1.25 times as far as its nearest. A segregation energy is a form's energy less that of the guest's lowest form in the perfect crystal, so a negative one means that the boundary binds it. Whether the guest would dissolve or precipitate isn't tested.", "known_errors": "In our tests on 6 cases in conducting compounds, twice the area moved the lowest segregation energy by 0.03 eV on average (3% of the mean size, and at most 0.05 eV), and the change in the work of separation by 0.02 eV on average (2% of the mean size, and at most 0.03 eV). Harder searches on other potentials found a form over 0.05 eV lower, in the bulk or at the boundary, in 1 of 20 random cases, and on the faces in 1 of 20. The wider cells were of NiAl, RuAl and TiN, the searches were in those, ZrN and TaN, and neither had a silicide or an antisite.", "lab_check": "Too few measurements could be compared to pass or fail our segregation energies in conducting compounds. Against the only one, a loosely measured free energy in NiAl, r²SCAN bound the guest too strongly, by 438% of the measured size.", "clean_boundary": {"method": "r²SCAN", "crystal": "MnP type", "disorientation_deg": 85.01, "energy_J_m2": 0.573, "excess_volume_A": 0.15, "work_of_separation_J_m2": 3.5, "roomiest_hole_radius_A": 2.06, "roomiest_hole_radius_in_the_bulk_A": 1.93, "repeat_in_coincidence_cells": 2, "found_by": "A search of 978 trials on interatomic potentials, ranked by the learned PET-MAD, varied the grains' slide, the boundary's number of atoms and its repeat, at the crystal's composition. r²SCAN relaxed the lowest candidates, and this is the lowest of those that ended soundly, or the simplest that ties with it."}, "in_the_perfect_crystal": [{"form": "in place of Si", "r²SCAN": {"site_without_the_guest": {"neighbours": "6 Ni at a mean 2.34 Å and 4 Si at a mean 2.91 Å", "Voronoi_volume_A3": 12.3}, "guest_to_neighbours_A": {"Ni": [2.22, 2.32, 2.32, 2.54, 2.55, 2.56], "Si": [2.92, 2.92, 2.98, 3.32, 3.32, 3.34, 3.34, 3.35, 3.36, 3.4, 3.58, 3.58]}, "guest_Voronoi_volume_A3": 13.7, "largest_move_of_the_host_A": 0.17, "guest_Bader_charge_e": -0.57}}], "at_the_boundary": [{"form": "in place of Si, 0.3 Å from the plane (the roomiest site)", "r²SCAN": {"site_without_the_guest": {"neighbours": "5 Ni at a mean 2.33 Å and 5 Si at a mean 2.96 Å", "Voronoi_volume_A3": 13.5}, "guest_off_that_site_A": 0.68, "guest_to_neighbours_A": {"Ni": [2.24, 2.27, 2.27], "Si": [3.03, 3.03, 3.05, 3.34, 3.34, 3.4, 3.4, 3.47, 3.55, 3.55]}, "guest_Voronoi_volume_A3": 15.0, "largest_move_of_the_host_A": 0.34, "guest_Bader_charge_e": -0.54, "segregation_energy_eV": -0.63}}, {"form": "in place of Si, 1.8 Å from the plane", "r²SCAN": {"site_without_the_guest": {"neighbours": "5 Ni at a mean 2.34 Å and 5 Si at a mean 2.83 Å", "Voronoi_volume_A3": 13.4}, "guest_off_that_site_A": 0.35, "guest_to_neighbours_A": {"Ni": [2.16, 2.24, 2.36, 2.54], "Si": [2.97, 3.0, 3.05, 3.1, 3.24, 3.4, 3.42, 3.43, 3.48, 3.5, 3.6]}, "guest_Voronoi_volume_A3": 15.4, "largest_move_of_the_host_A": 1.26, "guest_Bader_charge_e": -0.55, "segregation_energy_eV": -0.47}}, {"form": "in place of Si, 1.8 Å from the plane", "r²SCAN": {"site_without_the_guest": {"neighbours": "5 Ni at a mean 2.34 Å and 5 Si at a mean 2.83 Å", "Voronoi_volume_A3": 13.4}, "guest_to_neighbours_A": {"Ni": [2.19, 2.23, 2.45, 2.47, 2.67], "Si": [2.92, 2.96, 3.0, 3.0, 3.3, 3.38, 3.39, 3.4, 3.41, 3.41]}, "guest_Voronoi_volume_A3": 14.9, "largest_move_of_the_host_A": 0.72, "guest_Bader_charge_e": -0.55, "segregation_energy_eV": -0.44}}, {"form": "in place of Si, 2.6 Å from the plane", "r²SCAN": {"site_without_the_guest": {"neighbours": "6 Ni at a mean 2.32 Å and 5 Si at a mean 2.94 Å", "Voronoi_volume_A3": 12.1}, "guest_to_neighbours_A": {"Ni": [2.18, 2.28, 2.32, 2.36, 2.53, 2.6], "Si": [2.86, 2.9, 3.08, 3.16, 3.3, 3.33, 3.36, 3.36, 3.39, 3.42]}, "guest_Voronoi_volume_A3": 13.2, "largest_move_of_the_host_A": 0.3, "guest_Bader_charge_e": -0.57, "segregation_energy_eV": -0.18}}, {"form": "in place of Si, 3.3 Å from the plane (the tightest site)", "r²SCAN": {"site_without_the_guest": {"neighbours": "6 Ni at a mean 2.31 Å and 6 Si at a mean 3.03 Å", "Voronoi_volume_A3": 12.0}, "guest_to_neighbours_A": {"Ni": [2.3, 2.31, 2.32, 2.33, 2.33, 2.68], "Si": [2.89, 2.89, 2.94, 3.31, 3.31, 3.36, 3.37, 3.37, 3.43, 3.44]}, "guest_Voronoi_volume_A3": 13.2, "largest_move_of_the_host_A": 0.15, "guest_Bader_charge_e": -0.59, "segregation_energy_eV": -0.02}}], "lowest_form": {"segregation_energy_eV": {"r²SCAN": -0.63, "PBEsol": -0.51, "RPBE": -0.56}, "agreement": "The methods agree on the sign. In r²SCAN, PBEsol and RPBE the boundary binds the guest. They span 0.12 eV, or 19% of the largest."}, "cohesion": {"method": "The cell is parted at the weakest cut that was found for the clean boundary (others may be as weak) by 13 Å of vacuum, with a dipole correction, and relaxed. The change in the work of separation is the guest's energy on the faces less that in its lowest form at the boundary (Rice and Wang's measure), so a positive one strengthens it and a negative one embrittles it. This is ideal brittle parting, with no plasticity, and it matters only as far as the guest gathers there. r²SCAN relaxed 5 of the potential's forms on the faces.", "lab_check": "Too few measurements could be compared to pass or fail our changes to cohesion in conducting compounds. r²SCAN had the right sign for 0 of 2 guests that mechanical tests find to strengthen NiAl's boundaries, or for 2 of 2 with the guest left where the cut finds it. No other compound was checked.", "doubts": ["Some of these results are doubtful; see the notes after them."], "with_the_guest_in_its_lowest_form_on_or_just_under_either_face": {"form": "1.7 Å beyond the outermost plane of a face that ends in Ni and Si, with one Si site left empty on the other face", "r²SCAN": {"site_without_the_guest": {"neighbours": "5 Ni at a mean 2.47 Å and 2 Si at a mean 2.53 Å"}, "guest_to_neighbours_A": {"Ni": [2.26, 2.26]}, "largest_move_of_the_host_A": 0.65, "guest_Bader_charge_e": -0.52, "change_in_work_function_eV": 0.21, "segregation_energy_eV": -4.04}, "change_in_work_of_separation_eV_per_guest": {"r²SCAN": -3.41, "PBEsol": -3.29, "RPBE": -3.36}, "at_this_coverage": {"r²SCAN": {"J_m2": -0.54, "percent_of_the_clean_work": -15.4}}, "agreement": "The methods agree on the sign. In r²SCAN, PBEsol and RPBE it lowers the work of separation of the boundary. They span 0.12 eV, or 4% of the largest."}, "with_the_guest_left_where_that_cut_finds_it": "the same form", "notes_on_the_results": {"doubts": ["So its faces are metastable, and the value of a guest that disturbs them is unsure by up to about 1.3 eV."]}}, "structure": {"about": "The lowest form at the boundary, relaxed in r²SCAN, in Å, from the guest outwards. The boundary is normal to z.", "cell": [[6.689, 7.559, 0.0], [-6.689, 7.559, 0.0], [0.0, 0.0, 26.658]], "atoms": "Cl 0.00 0.00 0.00; Ni 0.00 0.39 2.21; Ni 1.68 0.39 -1.48; Ni -1.68 0.39 -1.48; Ni 2.01 -1.97 0.00; Ni -2.01 -1.97 0.00; Ni -1.95 1.95 0.60; Ni 1.95 1.95 0.60; Si 1.69 -1.20 2.21; Si -1.69 -1.20 2.21; Si 0.00 0.09 -3.04; Si -1.68 -1.80 -2.26; Si 1.69 -1.80 -2.26; Si -3.40 -0.02 0.00; Si 3.40 -0.02 0.00; Si 0.00 3.44 0.45; Si 1.67 2.70 -1.58; Si -1.68 2.70 -1.58; Ni 0.00 -3.28 -1.57; Si 1.67 1.94 2.86; Si -1.66 1.94 2.86; Ni -3.32 0.44 2.19; Ni 3.32 0.44 2.19; Si 0.00 -4.17 0.47; Si 0.00 -0.68 4.18; Ni 1.58 -3.47 2.03; Ni -1.57 -3.47 2.03; Ni 0.00 -2.11 -3.85; Ni -1.66 1.63 -3.76; Ni 1.66 1.63 -3.77; Si 3.37 0.13 -2.94; Si -3.37 0.13 -2.94; Ni 0.00 4.29 -1.60; Ni 0.00 1.62 4.43; Si 0.00 3.19 -3.59; Ni -1.57 4.12 2.01; Ni 1.57 4.12 2.01; Ni 3.35 -3.32 -1.64; Ni -3.35 -3.32 -1.64; Si -3.33 -3.79 0.57; Si 3.33 -3.79 0.57; Ni -1.70 -2.23 4.37; Ni 1.70 -2.23 4.37; Si 0.00 -3.73 3.63; Ni -4.86 -1.93 -0.06; Ni 4.86 -1.93 -0.06; Ni -4.86 1.87 0.64; Ni 4.86 1.87 0.64; Si 0.00 3.83 3.61; Ni 0.00 0.11 -5.27; Ni -5.16 0.36 -1.43; Ni 5.16 0.36 -1.43; Si -1.66 -4.89 -1.53; Si 1.66 -4.89 -1.53; Si -3.34 -0.63 4.18; Si 3.34 -0.63 4.18; Ni 3.33 -2.08 -3.86; Ni -3.33 -2.08 -3.86; Si 5.02 -1.13 2.11; Si -5.02 -1.13 2.11; Si 0.00 -4.38 -3.57; Ni 3.33 1.65 4.44; Ni -3.33 1.65 4.44; Si -5.01 -1.80 -2.32; Si 5.01 -1.80 -2.32; Si -1.67 -1.47 -5.40; Si 1.67 -1.48 -5.42; Si 3.35 3.18 -3.61; Si -3.35 3.19 -3.61; Ni -1.66 0.01 5.77; Ni 1.67 0.01 5.77; Si -3.36 -3.71 3.52; Si 3.36 -3.71 3.52; Ni 3.33 0.11 -5.24; Ni -3.34 0.11 -5.24; Si -1.67 1.63 -6.03; Si 1.67 1.62 -6.03; Ni -5.01 1.62 -3.76; Ni 5.01 1.62 -3.76; Si 1.68 -5.63 2.89; Si -1.68 -5.63 2.89; Ni -1.67 -3.74 -5.19; Si -1.66 2.28 5.98; Ni 1.67 -3.74 -5.19; Si 1.66 2.27 5.99; Ni -1.67 3.83 -5.19; Ni 1.67 3.83 -5.19; Ni 0.00 5.45 -3.88; Ni 0.00 -3.70 5.85; Ni 0.00 3.87 5.84; Ni -1.67 5.37 4.33; Ni 1.68 5.36 4.34; Si 0.00 7.12 0.13; Si -1.68 -2.19 6.62; Si 1.68 -2.20 6.62; Si 0.00 -0.27 7.34; Ni 0.00 -7.09 2.16; Ni 0.00 -5.93 4.45; Si 0.00 -0.93 -7.37; Si 5.01 -1.47 -5.41; Si -5.01 -1.47 -5.42; Si 0.00 3.54 -6.76; Ni 5.02 0.02 5.76; Ni -5.01 0.01 5.76; Ni 3.35 -3.70 5.82; Ni -3.36 -3.70 5.82; Ni 0.00 1.34 -7.60; Si 0.00 -4.02 -6.75; Si 5.01 1.62 -6.02; Si -5.01 1.61 -6.03; Si 3.34 -0.26 7.33; Si -3.34 -0.26 7.33; Si 0.00 -7.47 -3.05; Si 0.00 6.92 4.15; Ni -1.67 -2.51 -7.50; Ni 1.67 -2.51 -7.55; Si -3.34 -0.92 -7.36; Si 3.34 -0.92 -7.36; Si -1.68 -5.28 5.98; Si 1.68 -5.28 5.99; Si 3.34 3.54 -6.76; Si -3.35 3.54 -6.76; Ni -1.67 1.25 8.09; Ni 1.67 1.25 8.13; Ni -3.34 1.34 -7.59; Ni 3.35 1.34 -7.59; Si 0.00 2.83 7.94; Ni 0.00 -2.47 8.18; Si -1.67 5.38 6.60; Si 1.67 5.37 6.60; Si -3.34 2.83 7.94; Si 3.34 2.83 7.94; Ni 1.67 -0.31 -8.91; Ni -1.67 -0.27 -8.91; Ni 0.00 -7.45 -5.28; Ni -3.35 -2.46 8.18; Ni 3.36 -2.46 8.18; Ni -1.67 5.05 -7.51; Ni 1.68 5.05 -7.55; Si 0.00 -4.74 7.95; Si 1.67 1.98 -9.16; Si -1.67 1.98 -9.22; Ni 5.01 1.25 8.08; Ni 0.01 -0.25 9.60; Ni -5.01 1.25 8.13; Ni 0.00 5.10 8.17; Ni 0.00 3.55 -9.02; Ni 0.00 -6.22 -7.59; Ni 0.00 -4.02 -9.02; Si 0.00 6.63 -7.37; Si 1.68 -1.81 9.74; Si -1.67 -1.81 9.80; Ni 3.34 -0.25 9.60; Ni -3.35 -0.25 9.60; Si -1.67 -2.48 -9.73; Ni -5.01 -0.31 -8.91; Ni 5.01 -0.27 -8.91; Ni 1.67 3.46 9.48; Ni -1.67 3.50 9.49; Ni 3.34 3.54 -9.02; Ni -3.35 3.54 -9.02; Si 1.67 -2.52 -9.85; Si 0.00 7.30 7.33; Ni -1.68 -4.06 9.49; Ni 1.68 -4.10 9.48; Si 0.00 -0.58 -10.46; Si -1.67 1.29 10.31; Si 1.67 1.26 10.43; Si 1.67 -5.58 -9.16; Si -1.67 -5.58 -9.22; Si 3.34 -0.58 -10.46; Si -3.35 -0.58 -10.46; Si -5.02 -1.81 9.74; Si -1.67 5.08 -9.73; Si 5.02 -1.81 9.80; Si 1.67 5.04 -9.85; Ni 1.67 0.93 -11.13; Ni -1.67 0.89 -11.26; Si 0.00 3.19 11.04; Si 0.00 2.49 -11.22; Si 5.02 1.29 10.31; Si -5.02 1.26 10.43; Ni -0.13 -2.75 -11.34; Si 0.00 -1.29 11.80; Si 0.00 -4.36 11.04; Ni -0.13 1.03 11.92; Si 3.34 3.19 11.04; Si -3.35 3.19 11.04; Si -3.34 2.49 -11.22; Si 3.35 2.49 -11.22; Ni 0.00 7.31 9.59; Ni -3.22 -2.75 -11.34; Ni 1.67 -2.85 11.71; Ni 3.47 -2.75 -11.34; Ni -5.01 0.93 -11.13; Ni -1.67 -2.89 11.84; Si 0.00 -5.07 -11.22; Ni -0.13 4.81 -11.34; Si -3.34 -1.29 11.80; Si 3.35 -1.29 11.80; Ni 5.02 0.89 -11.26; Ni -3.22 1.03 11.92; Ni 3.47 1.03 11.92; Si 0.00 6.98 -10.46; Ni 0.27 -0.50 -12.69; Ni 1.67 4.71 11.71; Ni -1.67 4.67 11.84; Si -1.67 -1.76 -12.83; Ni 3.08 -0.50 -12.69; Si 1.67 -2.42 -12.74; Ni -3.61 -0.50 -12.69; Si 0.00 6.27 11.80; Si 1.67 1.36 13.32; Si -1.67 2.02 -13.25; Ni -0.13 -6.53 11.92; Ni 0.27 3.28 13.27; Si 1.67 5.14 -12.74; Si 5.02 -1.76 -12.83; Ni 0.27 -4.28 13.27; Ni 3.08 3.28 13.27; Ni -3.61 3.28 13.27; Si -5.02 1.36 13.32; Si -1.67 -5.54 -13.25; Ni 0.27 7.06 -12.69"}, "run_times": ["relaxations with the learned potential PET-MAD, which propose the guest's sites, 3 runs (96 to 224 atoms): 65 to 666 s each on 16 vCPUs (AMD EPYC).", "r²SCAN relaxation, 2 runs (96 atoms): 98 to 385 s each on 8 vCPUs (AMD EPYC, Intel Xeon).", "r²SCAN single point, with a search for lower electronic states, in the DFT code, 2 runs (96 atoms): 336 to 351 s each on 8 vCPUs (AMD EPYC).", "PBEsol stresses of the perfect crystal, for its lattice, in the DFT code (8 atoms): 54 s on 16 vCPUs (AMD EPYC).", "PBEsol single point, with a search for lower electronic states, in the DFT code, 2 runs (96 atoms): 244 to 300 s each on 8 vCPUs (AMD EPYC).", "RPBE stresses of the perfect crystal, for its lattice, in the DFT code (8 atoms): 49 s on 16 vCPUs (AMD EPYC).", "RPBE single point, with a search for lower electronic states, in the DFT code, 2 runs (96 atoms): 168 to 263 s each on 8 vCPUs (AMD EPYC).", "r²SCAN relaxation, 6 runs (224 atoms): 14 to 28 s each on one H200.", "r²SCAN relaxation, 13 runs (224 atoms): 285 to 688 s each on 16 vCPUs (AMD EPYC, Intel Xeon).", "r²SCAN single point, with a search for lower electronic states, in the DFT code, 10 runs (224 atoms): 48 to 92 s each on one H200.", "PBEsol single point, with a search for lower electronic states, in the DFT code, 3 runs (224 atoms): 27 to 46 s each on one H200.", "RPBE single point, with a search for lower electronic states, in the DFT code, 3 runs (224 atoms): 28 to 44 s each on one H200.", "r²SCAN relaxation, 3 runs (224 atoms): 20 to 29 s each on one H100.", "r²SCAN single point, with a search for lower electronic states, in the DFT code (224 atoms): 82 s on one H100.", "PBEsol single point, with a search for lower electronic states, in the DFT code (224 atoms): 49 s on one H100.", "RPBE single point, with a search for lower electronic states, in the DFT code (224 atoms): 54 s on one H100."]}